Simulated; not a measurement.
{"formula": "Zn2ScAsO6", "space_group": "C2/c", "property": "elastic stiffness", "method": {"name": "r²SCAN, from the stresses under strains of about 1% with the atoms relaxed, at 0 K", "program": "dft", "known_error": "In our tests of r²SCAN on semiconductors and insulators without moments, the bulk modulus was typically 6% from the measured one (167 crystals), and the shear modulus 4%, mostly too high (57)."}, "notes": ["The constants are the independent ones, in Voigt's notation, with x along a and y in the plane of a and b.", "The first three moduli are a polycrystal's, as Hill's means of Reuss's and Voigt's bounds, and they give the sound speeds and the Debye temperature. The hydrostatic bulk modulus is a single crystal's, in the limit of zero pressure. The minimum conductivity is Cahill's estimate of what vibrations alone would carry in the same solid fully disordered, at high temperature, and isn't the crystal's.", "An elastically stable crystal can still have unstable vibrations.", "The remaining notes are on the crystal's structure and ground state.", "The gap in r²SCAN is typically 20 to 30% too narrow, by our tests."], "caution": "Some of these results are doubtful; see the notes after them.", "values": {"bulk_modulus_GPa": 164, "shear_modulus_GPa": 59.1, "young_modulus_GPa": 158, "poisson_ratio": 0.34, "elastically_stable": true, "elastic_constants_GPa": {"C11": 214, "C12": 97.8, "C13": 111, "C22": 288, "C23": 131, "C33": 331, "C44": 96.5, "C55": 56.2, "C66": 23.1, "C15": -0.7, "C25": 16.7, "C35": -26.0, "C46": 1.4}, "density_g_per_cm3": 5.22, "hydrostatic_bulk_modulus_GPa": 160, "bulk_modulus_bounds_GPa": [160, 168], "shear_modulus_bounds_GPa": [50.2, 68.0], "universal_anisotropy_index": 1.8, "bulk_over_shear_modulus": 2.77, "young_moduli_along_x_y_z_GPa": [164, 209, 229], "linear_compressibilities_along_x_y_z_per_TPa": [3.21, 1.82, 1.23], "longitudinal_sound_speed_km_per_s": 6.82, "transverse_sound_speed_km_per_s": 3.37, "mean_sound_speed_km_per_s": 3.78, "debye_temperature_K": 505, "minimum_lattice_thermal_conductivity_W_per_m_K": 1.5}, "structure": {"cell": {"a": 9.405, "b": 8.926, "c": 5.298, "beta": 97.2}, "sites": [["Zn", "8f", 0.1794, 0.0943, 0.295], ["Sc", "4e", 0, 0.4072, 0.25], ["As", "4e", 0, 0.7702, 0.25], ["O", "8f", 0.1019, 0.2495, 0.0615], ["O", "8f", 0.1092, 0.3991, 0.6298], ["O", "8f", 0.1235, 0.0995, 0.6406]], "relaxed_in": "r²SCAN", "starting_structure": "a calculated one from the Alexandria database"}, "ground_state": {"method": "r²SCAN", "program": "dft", "energy_above_hull_meV_per_atom": 70, "magnetic_order": "none"}, "notes_on_the_results": {"notes": ["The crystal is so anisotropic that its polycrystal's shear modulus, and what follows from that, is only a rough guide."]}, "run_times": {"this_property": ["r²SCAN relaxation in a fixed cell for the elastic constants, 9 runs (20 atoms, 90 k-points): from 13 s (4 steps) to 25 s (5 steps) on 16 vCPUs (AMD EPYC), summing to 2.8 min."]}}